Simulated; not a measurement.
{"material": "CrGe on CdSe(10-10)", "family": "semiconductors under one contact", "design": {"semiconductor": "CdSe", "face": "(10-10)", "contact": "CrGe"}, "method": "Our DFT code. The contact is strained by up to 7% to fit the semiconductor's face, in up to eight orientations. For each, the learned potential PET-MAD searches where the two crystals end and how their outer atoms lie. Cells are ranked by its interface energy plus its energy for straining 1 nm of the contact. The lowest four, of those within 0.4 J/m² of the lowest, are relaxed in r²SCAN with PAW at 480 eV. Each alternates semiconductor and contact, with no vacuum and two interfaces, which are searched separately. Unless the face is polar, its barrier is the mean of the two. The electrostatic potential in the semiconductor's middle places the bulk's HSE06 band edges against r²SCAN's Fermi level, and the result is the mean over the cells. A cell's k-mesh is shifted to leave out the zone's centre and its other high-symmetry points, so that r²SCAN's narrow gap holds the Fermi level back less. VASP supplied the edges' small steps from the k-mesh to the true extrema, and the valence edge's rise by spin–orbit coupling.", "check_against_measurements": {"summary": "The calculated electron barriers were compared with 84 published values, for cleanly laid metals and a few silicides on 16 semiconductors, and their difference between two semiconductors under one contact was 0.42 eV off (root mean square), or 0.38 eV without two partly finished cases. Diamond, SiC, GaN and ZnO were then set aside, as their barriers had been 0.6 to 1.2 eV off in separate checks of changing the contact, and on the other eleven it was 0.30 eV off, against 0.58 eV for predicting none, with barriers that were 0.16 eV too low on average, and nearly 0.4 eV on ZnS, ZnTe and CdTe. The difference between two contacts on one III–V crystal was worse than predicting none, and so was that between two nitrides or other such compounds on Si or Ge. On Ge, counting a later comparison, six of the seven contacts that were calculated under 0.35 eV measure 0.49 to 0.60. The ordered alloys, InAs, GaSb, AlSb, AlP, BP, BAs, BeTe, CdSe, the polar faces of CdS, compound contacts on any of these but Si and Ge, hole barriers, interface energies and the effect of changing the face are unchecked.", "properties": {"electron barrier": {"bar": "missed, with an error in a change of 0.42 eV, against a bar of 0.40 and 1.50 for predicting no change, once two partly finished cases are counted", "least_change_taken_as_resolved": "0.45 eV"}}, "failed": {"a barrier's change between two contacts on one III–V crystal": "an error in a change of 0.22 eV, against a bar of 0.40 and 0.17 for predicting no change", "a barrier's change between two nitrides or other such compounds on Si or Ge": "an error in a change of 0.36 eV, against a bar of 0.40 and 0.26 for predicting no change"}}, "no_result": "1 of its 1 cells gave no result, as their electrons didn't reach self-consistency, their distances or energies were impossible, or their runs were lost.", "run_times": ["structure search with the learned potential PET-MAD (179 atoms): 1,169 s on 16 vCPUs (AMD EPYC)."]}